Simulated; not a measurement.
{"formula": "FeWO4", "space_group": "P2/c", "property": "magnetic ground state among collinear orders", "method": {"name": "r²SCAN+U (U = 2.5 eV on Fe and 3 eV on W)", "program": "dft", "known_error": "On oxides and halides with a U in our tests, it told rightly whether a magnet has a net moment or is an antiferromagnet in 158 of 184, missed measured ordered moments by 0.3 μB on average, and gave an order to 10 of 11 that really have none."}, "notes": ["The moments are spins alone, and a site's is that within a sphere whose radius is about 0.4 of its atom's shortest bond.", "The values with spin–orbit coupling rest on a further run, with no atom moved and the spins started along c. All the others leave it out.", "In our tests on oxides, the gap in r²SCAN with a U missed measured ones by 0.5 eV on average, and was about as often too wide as too narrow."], "caution": "Some of these results are doubtful; see the notes after them.", "structure": {"cell": {"a": 4.763, "b": 5.686, "c": 4.995, "beta": 90.16}, "sites": [["Fe", "2e", 0, 0.1719, 0.25], ["W", "2f", 0.5, 0.68, 0.25], ["O", "4g", 0.2456, 0.1247, 0.6069], ["O", "4g", 0.2888, 0.3911, 0.0652]], "relaxed_in": "r²SCAN+U (U = 2.5 eV on Fe and 3 eV on W)", "starting_structure": "a measured one from the Crystallography Open Database"}, "values": {"magnetic_order": "antiferromagnetic", "kind_of_order_is_decided_in_this_method": true, "net_moment_μB_per_formula_unit": 0.0, "site_moments_μB": {"Fe": [3.45, -3.45]}, "with_spin_orbit": {"sizes_of_spin_moments_μB": {"Fe": 3.45}}, "without_it_on_the_same_k_points": {"sizes_of_spin_moments_μB": {"Fe": 3.45}}, "list_of_orders": [{"order": "the ground state's order (spins opposed in none of the Fe–Fe pairs at 3.17 Å, none at 4.49 Å and all at 4.76 Å)", "energy_meV_per_magnetic_atom": -5.4}, {"order": "spins opposed in none of the Fe–Fe pairs at 3.17 Å, all at 4.49 Å and all at 4.76 Å", "energy_meV_per_magnetic_atom": -2.8}, {"order": "spins opposed in none of the Fe–Fe pairs at 3.17 Å, all at 4.49 Å and none at 4.76 Å", "energy_meV_per_magnetic_atom": -2.8}, {"order": "spins opposed in half of the Fe–Fe pairs at 3.17 Å, half at 4.49 Å and all at 4.76 Å", "energy_meV_per_magnetic_atom": -1.3}, {"order": "parallel spins", "energy_meV_per_magnetic_atom": 0}, {"order": "spins opposed in all of the Fe–Fe pairs at 3.17 Å, all at 4.49 Å and none at 4.76 Å", "energy_meV_per_magnetic_atom": 1.5}]}, "measured": ["The measured magnetic order is antiferromagnetic, doubling the 4.73 Å axis, at 30 K, by neutron diffraction, on a powder (Fabelo et al., arXiv:2604.09190, 2026).", "The measured ordered moment of its Fe atoms is 4.75 μB, at 30 K, by neutron diffraction, on a powder (Fabelo et al., arXiv:2604.09190, 2026).", "A real order can be non-collinear, or repeat over a longer distance than any of the few arrangements that are calculated.", "An ordered moment that is measured by neutrons includes the orbital part, and in an antiferromagnet is lowered by zero-point fluctuations of the spins, while a calculated one is the spin within a sphere."], "ground_state": {"method": "r²SCAN+U", "program": "dft", "energy_above_hull_meV_per_atom": 0}, "notes_on_the_results": {"notes": ["By their coarse meshes of k-points, the list's energies can be several meV off.", "Two compounds that might be among its lowest competing phases, W₈O₂₁ (from the Materials Project, space group Pbam, with 116 atoms in its primitive cell) and W₂₅O₇₃ (from the Materials Project, space group P2/c, with 196 atoms in its primitive cell), went uncalculated, so the energy above the hull may be too low.", "The lowest calculated mixture of competing phases rests on the fitted energy of Fe, with which that metal's compounds are usually off by 0.1 eV for each of its atoms, and seldom by over 0.3. Alloys and other metal-rich compounds of Fe are left out in r²SCAN+U, and one of them might lower the mixture.", "Spins are parallel out to 4.49 Å, and opposed in all of the Fe–Fe pairs at 4.76 Å and in none at 5.00 Å. The spins form alternating (100) layers, 4.8 Å apart.", "This is the lowest state found from 13 collinear starts. The list's distances and energies, per Fe, are from rougher runs with fewer k-points, on the structure relaxed from parallel spins. With the full k-points, and relaxed only where that promised a gain, this state lies 5.4 meV per Fe below parallel spins. The list leaves out further states, from −0.9 up.", "The electrons with a U may settle in several states, and this is the lowest that a search found in this cell."]}}